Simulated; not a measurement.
{"formula": "Cs3Sn2I4Cl3", "space_group": "Imm2", "property": "electric field gradients and quadrupole couplings", "method": {"name": "r²SCAN+rVV10", "program": "dft", "known_error": "In our tests on 74 crystals, 83 quadrupole couplings of various elements lay typically 10% from the measured ones, and within 25% four times in five, though small ones can be far off."}, "notes": ["The gradients are for atoms at rest. Vzz is the tensor's principal value of largest size. A coupling is the size of eQVzz/h, for the isotope's tabulated quadrupole moment Q (Stone, IAEA, INDC(NDS)-0833, 2021). A site's number counts its element's sites in the structure's order.", "Spin–orbit coupling is left out, which can move the gradients at and beside Sn and I. In our tests it moved some heavy elements' by next to nothing, and Bi's in Bi₂Se₃ by over half.", "The remaining notes are on the crystal's structure and ground state.", "With spin–orbit coupling a gap in r²SCAN+rVV10 is usually too narrow, so it needn't be nearer the real one than the gap without."], "caution": "Some of these results are doubtful; see the notes after them.", "values": {"sites": {"Cs1": {"Vzz_1e21_V_per_m2": 2.33, "asymmetry": 0.93, "isotope": "133Cs", "quadrupole_coupling_size_MHz": 0.194, "highest_NQR_line_MHz": 0.038}, "Cs2": {"Vzz_1e21_V_per_m2": -1.74, "asymmetry": 0.1, "isotope": "133Cs", "quadrupole_coupling_size_MHz": 0.145, "highest_NQR_line_MHz": 0.031}, "Sn": {"Vzz_1e21_V_per_m2": -4.14, "asymmetry": 0.87}, "I1": {"Vzz_1e21_V_per_m2": 19.1, "asymmetry": 0.23, "isotope": "127I", "quadrupole_coupling_size_MHz": 317, "highest_NQR_line_MHz": 94.2}, "I2": {"Vzz_1e21_V_per_m2": 35.1, "asymmetry": 0.05, "isotope": "127I", "quadrupole_coupling_size_MHz": 584, "highest_NQR_line_MHz": 175}, "Cl1": {"Vzz_1e21_V_per_m2": 10.6, "asymmetry": 0.1, "Vzz_axis": "along b (towards a neighbouring Sn)", "isotope": "35Cl", "quadrupole_coupling_size_MHz": 20.9, "highest_NQR_line_MHz": 10.5}, "Cl2": {"Vzz_1e21_V_per_m2": 10.8, "asymmetry": 0.11, "Vzz_axis": "along a (towards a neighbouring Sn)", "isotope": "35Cl", "quadrupole_coupling_size_MHz": 21.4, "highest_NQR_line_MHz": 10.7}}}, "structure": {"cell": {"a": 5.552, "b": 30.198, "c": 6.16}, "sites": [["Cs", "2a", 0, 0, 0], ["Cs", "4d", 0, 0.1771, 0.122], ["Sn", "4d", 0, 0.4064, 0.1253], ["I", "4d", 0, 0.3027, 0.1228], ["I", "4d", 0, 0.4125, 0.6287], ["Cl", "2b", 0, 0.5, 0.1338], ["Cl", "4d", 0, 0.0948, 0.6373]], "relaxed_in": "r²SCAN+rVV10", "starting_structure": "a calculated one from the Alexandria database"}, "ground_state": {"method": "r²SCAN+rVV10", "program": "dft", "energy_above_hull_meV_per_atom": 35, "magnetic_order": "none"}, "notes_on_the_results": {"notes": ["By Löwdin's projections, Cl1's p orbital along the axis of Vzz holds 1.68 electrons, and the two across it 1.90 each on average; Cl2's p orbital along the axis of Vzz holds 1.67 electrons, and the two across it 1.90 each on average. These counts move charge from anions to cations, so they compare only between sites with like neighbours, and to about 0.03 electron. In our tests such counts followed large changes of a gradient, but not always those of about 10%.", "Where the asymmetry is near 1, Vzz's sign and axis say little.", "The remaining notes are on the crystal's structure and ground state.", "At its size, the gap in r²SCAN+rVV10 is typically 20 to 40% too narrow, by our tests, and can be under half the real one."]}, "run_times": {"this_property": ["r²SCAN+rVV10 single point with electric field gradients (12 atoms, 80 k-points): 51 s on 4 vCPUs (Intel Xeon).", "r²SCAN+rVV10 single point (12 atoms, 80 k-points): 97 s on 4 vCPUs (Intel Xeon).", "Together these used 9.9 vCPU-minutes."]}}